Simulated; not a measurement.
{"formula": "K2CeInCl8", "space_group": "P2/m", "property": "magnetic ground state among collinear orders", "method": {"name": "r²SCAN+U (U = 1 eV on Ce)", "program": "dft", "known_error": "On oxides and halides of Ce and uranium we have tested it on only two measured magnets, which are too few to give its error."}, "notes": ["The moments are spins alone, and a site's is that within a sphere whose radius is about 0.4 of its atom's shortest bond.", "In our tests on UO₂, CeO₂ and CeF₃, the gap in r²SCAN+U was about 1 to 3 eV too narrow (against the measured gaps in Chen and Kaltsoyannis, J. Phys. Chem. C 126, 11426, 2022; Lukens et al., Chemical Science, 2023; and Itoh et al., Journal of Luminescence, 2009)."], "caution": "Some of these results are doubtful; see the notes after them.", "structure": {"cell": {"a": 6.761, "b": 8.358, "c": 6.78, "beta": 92.7}, "sites": [["K", "2i", 0, 0.2618, 0], ["Ce", "1g", 0.5, 0, 0.5], ["In", "1h", 0.5, 0.5, 0.5], ["Cl", "2m", 0.2675, 0, 0.1659], ["Cl", "2n", 0.2997, 0.5, 0.1928], ["Cl", "4o", 0.2825, 0.268, 0.6336]], "relaxed_in": "r²SCAN+U (U = 1 eV on Ce)", "starting_structure": "a calculated one from the Alexandria database"}, "values": {"magnetic_order": "ferromagnetic", "kind_of_order_is_decided_in_this_method": false, "net_moment_μB_per_formula_unit": 1.0, "magnetisation_T": 0.03, "site_moments_μB": {"Ce": 0.99}}, "ground_state": {"method": "r²SCAN+U", "program": "dft", "energy_above_hull_meV_per_atom": 68}, "notes_on_the_results": {"notes": ["The lowest orders that were compared lie within 1 meV per magnetic atom of each other, so in this method the crystal would order only below about 10 K, if at all, unless other pairs of spins couple more strongly.", "The magnetic order is undecided, since the lowest states are too close to rank with confidence. One of them has opposed spins and no net moment, and the values are for another.", "This is the lowest state found from nine collinear starts. With the full k-points, and relaxed only where that promised a gain, the best other state, in which the share of Ce–Ce pairs that are opposed is all at 6.76 Å, all at 6.78 Å and none at 8.36 Å, lies within 0.1 meV per Ce of it.", "The electrons with a U may settle in several states, and this is the lowest that a search found in this cell. The moment on Ce is the spin alone, without the orbital moment, which opposes the spin and is usually larger. A run that starts from free atoms' orbitals, with high parallel spins, ends instead in another insulating state. That lies 14 meV per atom above the lowest state that a search of the orbitals finds, with both on a starting guess that a learned potential had relaxed and DFT hadn't."]}}